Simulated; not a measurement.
{"material": "amorphous Zn₇₅Hf₂₅ oxide", "family": "amorphous oxide semiconductors", "design": {"base": "Zn", "second": "Hf", "second_percent": 25, "third": null, "third_percent": 0, "fourth": null, "fourth_percent": 0}, "nominal_atomic_percent": {"Hf": 11.11, "O": 55.56, "Zn": 33.33}, "method": "One cell of this glass, which learned potentials quenched from the melt and DFT then relaxed. One cell's values scatter about the glass's. Springs kept the hot anions from pairing. So fast a quench leaves more disorder than a real glass has, and the composition may really crystallise or unmix. VASP then calculated the cells in r²SCAN+rVV10 at one k-point, without spin. A cell counts as relaxed if no force is over 0.15 eV/Å. A learned potential proposes how the ions follow a strain or a field, and directions in which it slides are pinned. That can leave one cell's modulus a fifth too high. The moduli are Voigt's averages, an upper bound. Neighbours are counted within 1.32 times the cation's usual distance to its three nearest anions, and their means are over the cations. The mean bond length averages each kind of bond's median. The formation energy is from the elements' crystals and molecules, whose runs had their own cutoff and k-meshes, with no correction. The electrons' responses are plain r²SCAN's. ε∞ is from our DFT code, by perturbation theory on a 3×3×3 mesh, with the cells as VASP had relaxed them. The ions' part of κ is VASP's, with Born charges from a finite field at one k-point. The spectrum is VASP's, of independent electrons on a 3×3×3 mesh, with the empty bands raised by HSE06's shift. Tauc's line is fitted where α is 30,000 to 200,000 per cm, and no gap is given where it ends well below the cells' lowest transitions. The index is at 633 nm, from our DFT code's ε∞, with that spectrum's dispersion.", "check_against_measurements": {"summary": "Against measurements on dense films and bulk glasses of oxides and oxynitrides, this method's mean error, and its root-mean-square error in a change, were: density 1% low and 5% (45 cases); Young's modulus 18% low and 21% (29 cases); index 1% high and 3% (34 cases); dielectric constant κ 3% low and 37% (76 cases); Tauc gap 13% low and 23% (31 cases, and 1 with no value). Over amorphous materials of all sorts, they were 1% high and 2% for 50 bond lengths, and 1% high and 13% for 53 coordination numbers. No formation energy or thermal conductivity was compared. Those cases had ε∞ from VASP's finite field at one k-point, so the index and κ with our DFT code's ε∞ haven't been compared with measurements.", "properties": {"density": {"bar": "met", "least_change_taken_as_resolved": "12%"}, "Young's modulus": {"bar": "missed, with an error in a change of 21% (23% among films), against a bar of 11% and 64% for predicting no change", "least_change_taken_as_resolved": "26%"}, "refractive index": {"bar": "missed, with an error in a change of 4.1% among films, against a bar of 3.5% and 19% for predicting no change", "least_change_taken_as_resolved": "7%"}, "dielectric constant κ": {"bar": "missed, with an error in a change of 37% (45% among films), against a bar of 15% and 90% for predicting no change", "least_change_taken_as_resolved": "57%"}, "mean bond length": {"bar": "missed, with an error in a change of 2.7% among films, against a bar of 2% and 22% for predicting no change", "least_change_taken_as_resolved": "4%"}, "mean coordination number": {"bar": "missed, with an error in a change of 13% (15% among films), against a bar of 10% and 69% for predicting no change", "least_change_taken_as_resolved": "17%"}}}, "atoms_in_the_cell": {"Hf": 11, "O": 55, "Zn": 33}, "density_g_per_cm3": 6.765, "youngs_modulus_gpa": 100.02, "mean_coordination": 4.682, "mean_bond_length_angstrom": 2.024, "formation_energy_ev_per_atom": -2.246, "static_dielectric_constant": 14.823, "refractive_index": 2.051, "bulk_modulus_gpa": 95.305, "shear_modulus_gpa": 37.741, "electronic_dielectric_constant": 4.061, "hse06_gap_between_levels_at_gamma_ev": 3.501, "failures": [], "structure_from_the_learned_potential": {"cubic_cell_side_angstrom": 10.738, "positions_angstrom": {"Hf": [[8.691, 4.796, 8.755], [0.729, 4.364, 4.245], [9.552, 0.867, 0.557], [6.266, 8.216, 5.177], [6.734, 5.232, 6.293], [6.161, 7.703, 8.914], [2.792, 2.273, 7.115], [2.024, 1.3, 4.298], [9.659, 4.094, 0.886], [3.535, 5.727, 7.201], [7.997, 3.036, 3.528]], "O": [[9.049, 2.336, 1.964], [0.484, 4.958, 10.63], [1.875, 9.22, 9.162], [10.425, 4.054, 7.887], [5.606, 6.842, 0.136], [5.938, 9.745, 1.786], [0.142, 7.684, 0.368], [2.393, 7.941, 5.703], [7.693, 9.567, 4.672], [0.744, 0.107, 1.242], [7.104, 3.985, 1.772], [5.838, 3.608, 9.77], [1.464, 1.793, 8.507], [2.844, 4.053, 8.276], [0.461, 0.111, 4.176], [8.484, 5.64, 10.725], [5.201, 6.605, 6.054], [3.494, 0.065, 3.561], [9.66, 6.678, 8.444], [10.551, 8.725, 6.55], [0.147, 2.478, 0.256], [4.552, 8.127, 3.922], [1.264, 2.833, 5.634], [9.608, 3.332, 4.642], [6.998, 8.563, 7.254], [7.921, 6.77, 5.581], [4.225, 7.123, 8.538], [9.904, 5.068, 2.689], [3.85, 2.171, 5.194], [3.112, 3.003, 0.632], [2.188, 0.357, 6.245], [6.737, 4.32, 4.485], [10.425, 7.909, 3.299], [6.954, 1.382, 4.041], [5.157, 10.005, 5.843], [2.674, 5.117, 5.417], [1.715, 6.469, 7.988], [5.005, 4.172, 6.793], [7.55, 0.912, 10.555], [1.824, 5.676, 2.916], [4.361, 1.661, 8.209], [6.895, 0.996, 7.453], [8.893, 10.21, 1.83], [6.997, 5.931, 8.304], [9.86, 10.707, 9.498], [7.103, 7.123, 3.113], [8.666, 3.217, 9.989], [5.159, 9.564, 9.318], [4.381, 4.985, 3.147], [1.659, 2.833, 3.0], [7.531, 8.52, 10.266], [7.83, 3.757, 7.2], [10.653, 5.922, 5.235], [9.471, 0.94, 6.684], [3.055, 8.563, 0.992]], "Zn": [[0.624, 7.77, 4.954], [2.979, 4.325, 1.974], [6.449, 5.193, 0.016], [0.975, 3.468, 9.389], [1.601, 8.393, 7.462], [4.107, 9.296, 2.369], [10.418, 9.775, 2.849], [7.372, 10.361, 2.944], [6.115, 2.771, 7.901], [9.972, 2.774, 6.485], [6.971, 2.639, 0.273], [0.207, 5.73, 7.066], [8.846, 7.927, 7.041], [3.968, 3.1, 9.709], [7.787, 0.373, 5.807], [0.468, 6.633, 1.966], [3.374, 9.492, 5.231], [0.17, 10.569, 6.086], [5.128, 0.831, 4.565], [3.605, 8.428, 9.917], [8.933, 6.676, 3.833], [0.797, 6.572, 9.648], [1.716, 1.826, 1.193], [5.262, 10.66, 7.72], [6.388, 10.192, 10.681], [1.356, 9.214, 0.479], [9.101, 7.544, 10.405], [6.59, 7.894, 1.409], [3.347, 6.569, 4.053], [4.343, 3.972, 4.795], [8.463, 0.728, 8.491], [0.925, 0.096, 8.93], [6.196, 5.439, 2.847]]}}, "structure_relaxed_by_dft": {"cubic_cell_side_angstrom": 10.707, "positions_angstrom": {"Hf": [[8.666, 4.781, 8.735], [0.758, 4.36, 4.252], [9.53, 0.859, 0.551], [6.251, 8.182, 5.126], [6.705, 5.216, 6.289], [6.143, 7.688, 8.884], [2.804, 2.303, 7.075], [2.006, 1.294, 4.275], [9.631, 4.086, 0.896], [3.504, 5.738, 7.155], [7.981, 3.028, 3.529]], "O": [[9.017, 2.323, 1.955], [0.501, 4.949, 10.63], [1.898, 9.209, 9.153], [10.401, 4.061, 7.875], [5.563, 6.835, 0.144], [5.898, 9.742, 1.779], [0.137, 7.677, 0.352], [2.412, 7.888, 5.71], [7.697, 9.523, 4.659], [0.74, 0.114, 1.259], [7.109, 3.981, 1.771], [5.826, 3.604, 9.744], [1.457, 1.801, 8.442], [2.825, 4.061, 8.255], [0.42, 0.136, 4.176], [8.462, 5.623, 10.698], [5.179, 6.594, 6.038], [3.468, 0.058, 3.538], [9.622, 6.672, 8.424], [10.54, 8.706, 6.534], [0.152, 2.47, 0.249], [4.538, 8.091, 3.895], [1.261, 2.809, 5.623], [9.589, 3.333, 4.638], [6.981, 8.539, 7.229], [7.893, 6.735, 5.571], [4.21, 7.094, 8.515], [9.864, 5.062, 2.69], [3.841, 2.156, 5.166], [3.131, 2.971, 0.634], [2.202, 0.338, 6.219], [6.701, 4.296, 4.476], [10.415, 7.884, 3.285], [6.95, 1.369, 4.044], [5.15, 9.957, 5.812], [2.644, 5.077, 5.379], [1.705, 6.463, 7.962], [4.962, 4.155, 6.77], [7.532, 0.907, 10.495], [1.822, 5.658, 2.892], [4.347, 1.653, 8.192], [6.866, 0.977, 7.428], [8.855, 10.163, 1.808], [6.966, 5.905, 8.288], [9.842, 10.646, 9.476], [7.084, 7.126, 3.125], [8.648, 3.198, 9.966], [5.12, 9.524, 9.294], [4.378, 4.969, 3.121], [1.651, 2.843, 2.991], [7.491, 8.49, 10.249], [7.81, 3.736, 7.174], [10.62, 5.919, 5.212], [9.44, 0.937, 6.695], [3.005, 8.471, 1.017]], "Zn": [[0.645, 7.76, 4.937], [2.971, 4.306, 1.955], [6.422, 5.187, 0.024], [0.987, 3.464, 9.359], [1.605, 8.388, 7.46], [4.07, 9.264, 2.353], [10.369, 9.749, 2.853], [7.343, 10.331, 2.935], [6.096, 2.749, 7.874], [9.928, 2.772, 6.486], [6.95, 2.627, 0.28], [0.178, 5.745, 7.05], [8.827, 7.935, 7.005], [3.961, 3.087, 9.671], [7.777, 0.361, 5.796], [0.482, 6.626, 1.939], [3.348, 9.468, 5.232], [0.183, 10.561, 6.099], [5.117, 0.815, 4.545], [3.597, 8.348, 9.925], [8.931, 6.626, 3.829], [0.816, 6.546, 9.631], [1.716, 1.823, 1.19], [5.227, 10.615, 7.693], [6.352, 10.175, 10.643], [1.339, 9.206, 0.469], [9.083, 7.542, 10.342], [6.571, 7.891, 1.413], [3.339, 6.542, 4.002], [4.36, 3.955, 4.764], [8.429, 0.728, 8.486], [0.933, 0.108, 8.887], [6.192, 5.436, 2.838]]}}, "run_times": ["melt and quench on the learned potential PET-MAD-S 1.6, 3 runs (99 atoms): 2,186 to 2,380 s each on 16 vCPUs (AMD EPYC, Intel Xeon).", "r²SCAN response to a field in our DFT code, 4 runs (99 atoms): 30 to 34 s each on one H100."]}